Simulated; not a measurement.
{"formula": "NbCo5", "space_group": "Cmmm", "property": "magnetic ground state among collinear orders", "method": {"name": "r²SCAN", "program": "dft", "known_error": "On metals of V to Ni other than oxides and halides in our tests, it told rightly whether a magnet has a net moment or is an antiferromagnet in 82 of 96, made strong magnets' net moments 14% too large on average, and gave moments to 13 of 22 that have no magnetic order. Its competing phases and elements may have used any of our builds. Put on one zero, their energies agreed within 0.13 meV per atom in nine of ten, but about one magnetic run in fifty ended in another state."}, "notes": ["The moments are spins alone, and a site's is that within a sphere whose radius is about 0.4 of its atom's shortest bond.", "A label such as Co1 counts that element's sites, in the structure's order.", "Moments that are too large can reverse the polarisation's sign, as they do in iron.", "r²SCAN puts the magnetic metals Cr, Fe and Co too low in energy beside many of their compounds, so one that has been made can seem unstable, most of all where that element is among its competing phases.", "In our tests r²SCAN made most magnetic metals' net moments too large, a few by over half. A weak moment can be several times too large, and even a large one may not be real."], "caution": "Some of these results are doubtful; see the notes after them.", "values": {"magnetic_order": "ferromagnetic", "kind_of_order_is_decided_in_this_method": true, "net_moment_μB_per_formula_unit": 6.48, "magnetisation_T": 1.08, "site_moments_μB": {"Nb": -0.36, "Co1": 0.9, "Co2": 1.78, "Co3": 1.56}, "spin_polarisation_at_fermi_level_percent": -65, "list_of_orders": [{"order": "parallel spins", "energy_meV_per_magnetic_atom": 0}, {"order": "spins opposed in none of the Co2–Co2 pairs at 2.42 Å, none of the Co2–Co3 pairs at 2.43 Å, half of the Co1–Co3 pairs at 2.62 Å and half of the Co1–Co2 pairs at 2.63 Å", "energy_meV_per_magnetic_atom": 36}, {"order": "spins opposed in none of the Co2–Co2 pairs at 2.42 Å, half of the Co2–Co3 pairs at 2.43 Å, none of the Co1–Co3 pairs at 2.62 Å and half of the Co1–Co2 pairs at 2.63 Å", "energy_meV_per_magnetic_atom": 112}, {"order": "spins opposed in all of the Co2–Co2 pairs at 2.42 Å, half of the Co2–Co3 pairs at 2.43 Å, none of the Co1–Co3 pairs at 2.62 Å and half of the Co1–Co2 pairs at 2.63 Å", "energy_meV_per_magnetic_atom": 149}]}, "structure": {"cell": {"a": 3.564, "b": 11.013, "c": 3.577}, "sites": [["Nb", "2a", 0, 0, 0], ["Co", "2c", 0.5, 0, 0.5], ["Co", "4i", 0, 0.3244, 0], ["Co", "4j", 0, 0.1749, 0.5]], "relaxed_in": "r²SCAN", "starting_structure": "a calculated one from the Alexandria database"}, "ground_state": {"method": "r²SCAN", "program": "dft", "energy_above_hull_meV_per_atom": 77}, "notes_on_the_results": {"notes": ["By their coarse meshes of k-points, the list's energies can be several meV off.", "The polarisation is averaged over about 0.1 eV, and is negative since it favours the minority spin.", "The opposed moments on Nb are too small to count in the order's name, and over 0.5 μB they would make it ferrimagnetic.", "This is the lowest state found from 29 collinear starts. The list's distances and energies, per Co, are from rougher runs with fewer k-points, on the structure relaxed from parallel spins. With the two compared states relaxed and with the full k-points, the best other state lies 34 meV per Co higher. The list leaves out further states, from +125 up."]}}